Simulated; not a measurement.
{"formula": "LiVS2", "space_group": "P-3m1", "property": "optical response and colour of a metal", "method": {"name": "r²SCAN", "program": "dft", "known_error": "In our tests on 21 metals, its reflectance near 633 nm missed the measured one by 4 percentage points in the median, but by 19 to 28 in copper, TiN and AuAl₂, and in an earlier test by 38 in VN."}, "notes": ["The spectrum is that of independent particles, without local fields or spin–orbit coupling. The free electrons' damping isn't calculated, but taken as 0.1 eV. The transitions between bands are smeared by 0.1 eV, and their lifetimes, which would smooth peaks and dips, are left out.", "A reflectance is a flat surface's at normal incidence, and the colour is that of its mirror reflection in daylight. They and ε are means over polarisations. The film is free-standing and has that mean ε, and the sunlight is AM1.5G. The sphere is far smaller than the wavelength, and a value for a range is a mean over photon energy. The dip is the lowest clear local minimum from 390 to 750 nm, and its place is only rough.", "These are the figures of the magnetic order that is given, and can change much with that order. The plasma energy and colour can be far off if the moments are false. Its magnetic order, with its orbitals, has less symmetry than the structure, and so adds to any difference between polarisations. Domains, or warmth, would average that part out.", "The remaining notes are on the crystal's structure and ground state.", "r²SCAN can give a metal moments that are too large, or that the real one lacks, and can choose the wrong order."], "caution": "Some of these results are doubtful; see the notes after them.", "structure": {"cell": {"a": 3.454, "c": 6.105}, "sites": [["Li", "1a", 0, 0, 0], ["V", "1b", 0, 0, 0.5], ["S", "2d", "1/3", "2/3", 0.2693]], "relaxed_in": "r²SCAN", "starting_structure": "a measured one from the Crystallography Open Database"}, "values": {"unscreened_plasma_energy_of_free_electrons_eV": null, "polarisation_of_plasmon_and_onset": "none, as they are those of the mean ε", "lowest_plasmon_eV": null, "interband_onset_eV": null, "reflectance_percent": {"450 nm": 29, "550 nm": 27, "633 nm": 24, "650 nm": 24}, "permittivity_at_633_nm": {"ε1": 7.8, "ε2": 2.6}, "dip_in_reflectance": {"wavelength_nm": 740, "reflectance_percent": 22}, "interband_ε2": {"0.5 eV": 24, "0.75 eV": 11, "1 eV": 6.3, "1.25 eV": 4.0, "1.5 eV": 3.1, "2 eV": 2.6, "3 eV": 6.4, "5 eV": 7.8}, "colour_CIELAB": {"L*": 58, "a*": -1, "b*": -4, "C*": 4}, "sunlight_absorbed_by_an_opaque_piece_percent": 72, "daylight_through_a_10_nm_film_percent": 64, "width_of_hyperbolic_range_eV": null, "absorption_of_a_small_sphere_in_water_um2_per_um3": {"400 to 700 nm": 6.4, "700 to 1350 nm": 5.4}, "mean_interband_ε2_from_800_to_2500_nm": 8.4}, "ground_state": {"method": "r²SCAN", "program": "dft", "energy_above_hull_meV_per_atom": 0, "magnetic_order": "antiferromagnetic", "kind_of_order_is_decided_in_this_method": false}, "notes_on_the_results": {"notes": ["In this method it is a semimetal, whose few free carriers depend on how the Fermi level is smeared. Their plasma energy comes out about 0.5 eV (0.5 across c and 0.3 along c), which is too rough to count as a value, and the plasmon gets none either.", "Up to 8 eV, the mean ε₂ of the transitions between bands has local peaks of 24 at 0.5 eV and 9.4 at 4.4 eV. It is already over 1 at 0.3 eV, the lowest energy that is looked at, so no onset is given.", "At 633 nm, depending on the polarisation, the reflectance runs from 22 to 26%, a contrast of 4 points.", "Between 0.5 and 5 eV, a small sphere of it in water absorbs with its most prominent peak at 1.08 eV, where its cross-section for each volume is 6.2 μm² per μm³ and ε is −0.42 + 8.1i for the polarisation that absorbs most. By 5 eV that cross-section has risen further, to 42. The sphere's plasmon needs ε₁ near −3.5 and a small ε₂.", "From 5.45 eV to 6.44 eV, ε₁ is negative for one polarisation and positive for another, and that is the widest of several such stretches. But to count as hyperbolic it has to be larger in size than ε₂ in both, and no such range is 0.05 eV wide. Within that stretch it comes nearest at 5.60 eV, where ε is −0.44 + 6.4i across c and 1.7 + 6.3i along c.", "The order of its spins splits polarisations that the structure makes alike, so its contrast between polarisations and any hyperbolic range may owe something to that order, and aren't given as values.", "The remaining notes are on the crystal's structure and ground state.", "The magnetic order is undecided, since the states that were compared may fill their orbitals differently.", "In its magnetic order, a distortion strains the crystal by up to 1.0%, which is averaged out in the structure that is given.", "The ground state's bands, in r²SCAN, touch or overlap only slightly, and that functional can close a real gap."]}, "run_times": {"this_property": ["r²SCAN single point with independent-particle optics (8 atoms, 2,304 k-points, 49 empty bands, spin-polarised): 50 min on 16 vCPUs (Intel Xeon)."]}}